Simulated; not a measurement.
{"formula": "Ca4Ir6O19", "space_group": "I23", "property": "orbital make-up of the electronic states", "method": {"name": "r²SCAN, with Löwdin's projections of the states", "program": "our DFT code", "known_error": "In our tests on 61 crystals, our DFT code and VASP agreed within 0.05 eV on a centre and 1 point on a share nine times in ten, but another choice of orbitals often changes a share by 10 to 60% of itself, and typically moves a centre by 0.1 eV, or by 0.3 for an early metal's d and 0.7 for a metal's p."}, "notes": ["Our DFT code projects the states on free atoms' orbitals, made orthogonal by Löwdin's method, and our own script averages over energy, so counts and shares are approximate.", "A shell's centre is the mean energy of the middle 80% of its filled states, over all its element's atoms, and its marks are the means around their 10% and 90% points. Its count includes its share of the bonds, so a formally empty shell has one too.", "What a shell has below the lowest energy that is counted, as in the 2s bands of N, O and F, is left out, so its count can be short.", "Energies are from the Fermi level, and states are counted down to −12 eV. A shell may have gaps between its marks, so its centre is a mean and needn't be a level. Weight in a distant band can pull a mark far out, and the centre too.", "Densities of states are of both spins, and are converged to about 5%, except beside narrow peaks and in dips. Those at the Fermi level are averaged over about 0.1 eV, so beside a steep edge they take in its tail.", "The rest of the states lies in shells that aren't named, such as most elements' outer s, or in no orbital, as between the atoms. Most metals' empty p shells aren't projected on, so their neighbours' counts and shares take in part of that weight.", "The empty d shell of Ca is projected on for the shares, and not for the counts.", "The d shell of Ca is wide enough to take in part of the neighbours' states, so its weight at the Fermi level can be too high.", "These states are calculated without spin–orbit coupling, which would split Ir 5d.", "The remaining notes are on the crystal's structure and ground state.", "Without a U, r²SCAN can turn an insulating oxide or halide with moments into a metal.", "The magnetic orders were compared without spin–orbit coupling, which is strong on Ir, and can change which is lowest.", "r²SCAN can give a metal moments that are too large, or that the real one lacks, and can choose the wrong order."], "caution": "The crystal's structure or ground state is in some doubt; see the notes after the results.", "values": {"filled_shells": {"Ir 5d": {"electrons_per_atom": 6.4, "centre_eV": -4.33, "lower_mark_eV": -7.6, "upper_mark_eV": -0.5}, "O 2p": {"electrons_per_atom": 4.9, "centre_eV": -4.01, "lower_mark_eV": -7.3, "upper_mark_eV": -1.2}}, "states_at_the_fermi_level_per_eV_per_atom": 0.19, "mean_states_per_eV_per_atom_in_ranges_from_the_fermi_level": {"−1.5 to 0 eV": 0.51, "−0.3 to 0 eV": 0.33, "0 to 0.3 eV": 0.18, "0 to 1.5 eV": 0.28}, "shares_at_the_fermi_level_percent": {"Ir 5d": 56, "O 2p": 40, "Ca 3d": 2, "the rest": 3}, "states_at_the_fermi_level_per_eV_per_atom_of_its_element": {"Ca 3d": 0.021, "Ir 5d": 0.51, "O 2p": 0.12}}, "structure": {"cell": {"a": 9.075}, "sites": [["Ca", "8c", 0.1429, 0.1429, 0.1429], ["Ir", "12e", 0.1645, 0.5, 0], ["O", "2a", 0, 0, 0], ["O", "12d", 0.3574, 0, 0], ["O", "24f", 0.0052, 0.2862, 0.3263]], "relaxed_in": "r²SCAN", "starting_structure": "a calculated one from the Alexandria database"}, "ground_state": {"method": "r²SCAN", "program": "our DFT code", "energy_above_hull_meV_per_atom": 36, "magnetic_order": "antiferromagnetic"}, "notes_on_the_results": {"notes": ["Within 1.5 eV of the Fermi level the density of states, per eV and atom and averaged over about 0.1 eV, is highest (0.76) at +0.50 eV. It stays above half of that from +0.38 to +0.72 eV. Within 1.5 eV of the Fermi level it is lowest (0.000) at the upper end of that range.", "The remaining notes are on the crystal's structure and ground state.", "By the formula's charges, its Ir has four 5d electrons, and in an octahedron spin–orbit coupling usually leaves such an ion with no moment (J = 0). So the real crystal may well have no moments on Ir, and no order of them. In our tests K₂OsBr₆ and Ba₂YIrO₆ kept their moments even with the coupling, though both are really non-magnetic (Warzanowski et al., doi:10.1103/PhysRevB.108.125120, 2023; and Hammerath et al., arXiv:1707.06027, 2017)."]}, "run_times": {"this_property": ["Our DFT code, r²SCAN single point with density of states, 2 runs (58 atoms, 4×4×4 k-mesh, 8×8×8 k-mesh for the density of states, spin-polarised): 5.1 to 5.4 min each on 16 vCPUs (AMD EPYC).", "Of these, the runs added for the analysis of the shells (methods run: r²SCAN) used 81 vCPU-minutes.", "Of these, the runs added for the analysis of the Fermi level (methods run: r²SCAN) used 86 vCPU-minutes.", "A calculation may also rest on runs that weren't added for it."]}}